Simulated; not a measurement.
{"series": "Bilayers of one compound, a flat honeycomb, with a centre of inversion", "what_changes": "the compound", "about": "These values are gathered from the members' own records, and the series may have further members that aren't given here. A pair of members is compared in the methods that have both. The methods disagree on it if two put it in opposite orders, each by more than any stated margin, and it's otherwise too close to tell if one is within that margin. Signs are counted likewise. A percentage is null where the mean size is within the margin. Agreement between methods doesn't show that they're right.", "quantities": [{"quantity": "the binding energy, in meV/Å²"}, {"quantity": "the spacing in the lower hollow, in Å", "methods_and_checks": ["Plane-wave PAW DFT in VASP, for free-standing layers with static nuclei, each in its method's own structure. Any values in HSE06 or the RPA are instead single points on the r²SCAN+rVV10 structures. Each layer's type of structure is assumed, and it may never have been made in that form. r²SCAN+rVV10's steps are 10% off measured ones in bilayers and 20% in thicker stacks, for BN and dichalcogenides. It puts MoS₂'s above those of WS₂, MoSe₂ and WSe₂, where the one study of all four puts it lowest. Barriers, binding energies and gaps weren't checked against measurements, and the one wall's width that was is 51% too large. "], "members": [{"member": "Two layers of BN, antiparallel", "r²SCAN+rVV10": 3.302, "LDA": 3.247}, {"member": "Two layers of boron phosphide, antiparallel", "note": "Its HSE06 values are at 380 eV and 12×12 k-points, which is finer than in most cases.", "r²SCAN+rVV10": 3.694, "LDA": 3.519}], "agreement": {"margin": 0.005, "all methods": {"on_each_member's_sign": {"agree": 2, "disagree": 0}, "on_each_pair's_order": {"agree": 1, "disagree": 0}}, "LDA against r²SCAN+rVV10": {"on_each_member's_sign": {"agree": 2, "disagree": 0}, "on_each_pair's_order": {"agree": 1, "disagree": 0}, "mean_difference": -0.115, "mean_absolute_difference_as_percent_of_the_mean_size": 3.3, "mean_absolute_difference_in_changes_between_members_as_percent_of_their_mean_size": 30.6}}}, {"quantity": "the gap in the hollow that is lower in r²SCAN+rVV10, in eV", "methods_and_checks": ["Plane-wave PAW DFT in VASP, for free-standing layers with static nuclei, each in its method's own structure. Any values in HSE06 or the RPA are instead single points on the r²SCAN+rVV10 structures. Each layer's type of structure is assumed, and it may never have been made in that form. r²SCAN+rVV10's steps are 10% off measured ones in bilayers and 20% in thicker stacks, for BN and dichalcogenides. It puts MoS₂'s above those of WS₂, MoSe₂ and WSe₂, where the one study of all four puts it lowest. Barriers, binding energies and gaps weren't checked against measurements, and the one wall's width that was is 51% too large. "], "members": [{"member": "Two layers of BN, antiparallel", "r²SCAN+rVV10": 5.095, "LDA": 4.302, "HSE06": 5.796}, {"member": "Two layers of boron phosphide, antiparallel", "note": "Its HSE06 values are at 380 eV and 12×12 k-points, which is finer than in most cases.", "r²SCAN+rVV10": 0.636, "LDA": 0.265, "HSE06": 0.837}], "agreement": {"margin": 0.02, "all methods": {"on_each_member's_sign": {"agree": 2, "disagree": 0}, "on_each_pair's_order": {"agree": 1, "disagree": 0}}, "LDA against r²SCAN+rVV10": {"on_each_member's_sign": {"agree": 2, "disagree": 0}, "on_each_pair's_order": {"agree": 1, "disagree": 0}, "mean_difference": -0.582, "mean_absolute_difference_as_percent_of_the_mean_size": 20.3, "mean_absolute_difference_in_changes_between_members_as_percent_of_their_mean_size": 9.5}, "HSE06 against r²SCAN+rVV10": {"on_each_member's_sign": {"agree": 2, "disagree": 0}, "on_each_pair's_order": {"agree": 1, "disagree": 0}, "mean_difference": 0.451, "mean_absolute_difference_as_percent_of_the_mean_size": 15.7, "mean_absolute_difference_in_changes_between_members_as_percent_of_their_mean_size": 11.2}}}]}